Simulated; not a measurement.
{"formula": "NbRh", "space_group": "P2/m", "property": "surface energy and work function", "of": {"face": "(0 0 1)", "termination": "NbRh, with NbRh at 2.27 Å beneath it as cut"}, "method": {"name": "r²SCAN on a slab", "program": "dft", "known_error": "In our r²SCAN tests, work functions were 0.2 eV too low on average and up to 0.7 (37 faces of 16 crystals), and five elements' mean surface energies within 21% of measurement; compounds' are untested."}, "notes": ["The surface stress is rough: in our test on one face of a metal, it went from 0.8 to 1.9 N/m with the mesh and the thickness.", "The cut breaks 29.0 Nb–Rh (2.73 Å), 7.2 Nb–Nb (2.96 Å) and 7.2 Rh–Rh (2.91 Å) bonds per nm², for the two new faces together.", "The slab is bare and stoichiometric. A learned potential (PET-OMat) chose its cut and starting positions, from which r²SCAN relaxed it. A reconstruction may have been missed, and no other thickness was tried.", "The remaining notes are on the crystal's structure and ground state.", "A real form can lie above another if it is made at high pressure or temperature. DFT can also misrank two forms, as r²SCAN puts rutile above anatase, and hcp Co above bcc."], "caution": "The crystal's structure or ground state is in some doubt; see the notes after the results.", "structure": {"cell": {"a": 4.867, "b": 2.838, "c": 7.017, "beta": 104.02}, "sites": [["Nb", "1a", 0, 0, 0], ["Nb", "2m", 0.2553, 0, 0.6654], ["Rh", "1e", 0.5, 0.5, 0], ["Rh", "2n", 0.2558, 0.5, 0.3331]], "relaxed_in": "r²SCAN", "starting_structure": "a calculated one from the Materials Project", "slab": {"atoms": 12, "thickness_A": 13.6, "surface_cell": {"a": 2.84, "b": 4.87, "gamma": 90.0}}}, "values": {"surface_energy_J_per_m2": 2.35, "work_function_eV": 4.51, "tensile_surface_stress_averaged_over_directions_N_per_m": 2.8, "outer_atoms_move_out_from_slab_middle_A": {"Nb": -0.1, "Rh": -0.06}}, "ground_state": {"method": "r²SCAN", "program": "dft", "energy_above_hull_meV_per_atom": 18, "magnetic_order": "none"}, "notes_on_the_results": {"notes": ["The remaining notes are on the crystal's structure and ground state.", "Another structure of this formula, a measured one (COD 2310202) in space group P4/mmm, lies 18 meV per atom below the crystal."]}, "run_times": {"this_property": ["The learned potential PET-OMat, first guess at the structure, which DFT may not use (6 atoms): 10 s on 4 vCPUs (Intel Xeon).", "The learned potential PET-OMat, screening and relaxations of candidate slabs, 3 runs (at most 112 atoms): from 41 s (1 face) to 2.3 min (14 faces) on 16 vCPUs (AMD EPYC), summing to 3.7 min.", "r²SCAN relaxation in a fixed cell, 6 runs (cell with vacuum): from 14 s (12 atoms, 104 k-points, 6 steps) to 3.3 min (48 atoms, 39 k-points, 6 steps) on 16 vCPUs (AMD EPYC), summing to 7.8 min.", "r²SCAN single point, 11 runs: from 17 s (6 atoms, 2,400 k-points) to 2.5 min (48 atoms, 80 k-points, cell with vacuum) on 16 vCPUs, summing to 9.8 min.", "Together these used 5.7 vCPU-hours.", "These runs were for 6 cuts of its faces together."]}}